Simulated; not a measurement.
{"formula": "KSbF5", "space_group": "Cm", "property": "spin–orbit splittings at the band edges", "method": {"name": "r²SCAN with spin–orbit coupling", "program": "dft", "known_error": "In our tests on 11 semiconductors with no atom heavier than tellurium, r²SCAN's split-off energies were typically 5% under the measured ones (in Carrier and Wei, arXiv:cond-mat/0403409), while its gaps are usually too narrow, and its spin splittings have had only one test against measurement (Sakano et al., arXiv:1205.3005)."}, "notes": ["The bands, and so the gap, were made self-consistent with spin–orbit coupling, with no atom moved.", "Coordinates of k are in the reciprocal axes of the conventional cell.", "The remaining notes are on the crystal's structure and ground state.", "The gap of a halide in r²SCAN is typically 25 to 35% too narrow, by our tests."], "caution": "The crystal's structure or ground state is in some doubt; see the notes after the results.", "structure": {"cell": {"a": 7.554, "b": 7.292, "c": 9.174, "beta": 104.34}, "sites": [["K", "2a", 0, 0, 0], ["K", "2a", -0.0528, 0, 0.5523], ["Sb", "2a", 0.4546, 0, 0.7417], ["Sb", "2a", 0.4865, 0, 0.2815], ["F", "2a", 0.2461, 0, 0.3098], ["F", "2a", 0.2297, 0, 0.8063], ["F", "2a", 0.619, 0, 0.9381], ["F", "2a", 0.7316, 0, 0.2662], ["F", "4b", 0.0568, 0.3182, 0.4351], ["F", "4b", 0.4162, 0.1849, 0.1348], ["F", "4b", 0.4176, 0.2761, 0.7667]], "relaxed_in": "r²SCAN", "starting_structure": "a calculated one from the Alexandria database"}, "values": {"r²SCAN_gap_without_the_coupling_eV": 3.81, "r²SCAN_gap_with_the_coupling_eV": 3.82, "valence_top_at": "near k = (0.01, 0.8, −0.5)", "conduction_bottom_at": "zone-boundary point k = (0, 0, 0.5)", "valence_spin_splitting_meV": 1, "conduction_spin_splitting_meV": 0, "conduction_spin_splitting_coefficient_α_eV_Å": "under 0.05"}, "ground_state": {"method": "r²SCAN", "program": "dft", "energy_above_hull_meV_per_atom": 39, "magnetic_order": "none"}, "notes_on_the_results": {"notes": ["Without the coupling, neither edge is a threefold level that lies clear of the other bands, so no split-off energy is given.", "Spins at the valence edge: the band's two branches lie within 1 meV of each other. The edge lies 0.171 Å⁻¹ from the zone-boundary point k = (1, 0, −0.5), where time reversal makes them meet, and 4.1 meV higher than the band there. That is more than the splitting, so the edge has been moved by something else, and no linear coefficient describes it.", "Spins at the conduction edge: the band's two branches lie within 1 meV of each other. Near the zone-boundary point k = (0, 0, 0.5) they have no splitting that is linear in k, or one with a coefficient under 0.05 eV Å. The fit gives about 0.017, which is too small to be resolved here.", "The remaining notes are on the crystal's structure and ground state.", "The crystal's relaxation moved far from the starting structure."]}, "run_times": {"this_property": ["r²SCAN+SOC single point with band energies (14 atoms, 48 k-points, with a search for the band edges over many further k-points): 82 s on 16 vCPUs (Intel Xeon)."]}}